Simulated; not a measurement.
{"material": "amorphous B₂O₃ on 4H-SiC", "family": "amorphous insulators on GaN and silicon carbide", "design": {"channel": "4H-SiC", "host": "B", "guest": null, "share": 0.1, "nitrogen": 0}, "what": "one cell of amorphous B₂O₃", "formula": "B52O78", "method": "Quenched from the melt with the learned potential PET-MAD, which also gave the vibrations, and relaxed with its cell in r²SCAN (our DFT code). The gap with vibrations is from one snapshot, so its difference from the gap at rest is noisy. A gap is at Γ. It passes over one filled level for every 20 anions, and up to as many empty ones that are spread over fewer than ten atoms. The optical permittivity is from r²SCAN in VASP.", "check_against_measurements": {"summary": "Barriers for holes were compared with 18 photoemission values from three groups, mostly of simple oxides on GaN. A change of insulator within one group's values was 0.63 eV off, against 1.03 eV for predicting no change, but among the metal oxides alone it was hardly better than predicting no change. Barriers for electrons failed the same check (1.6 eV off, no better than no change), and oxynitrides, the interface's own dipole and the other properties are unchecked.", "properties": {"barrier for holes": {"bar": "missed, with an error in a change of 0.63 eV, where 0.5 was allowed and predicting no change gives 1.03", "least_change_taken_as_resolved": "0.65 eV"}}, "failed": {"barrier for electrons": "an error in a change of 1.63 eV, against a bar of 0.50 and 1.60 for predicting no change"}}, "known_limit": "Against 12 measured cases on GaN and SiC, ten of this method's conduction edges were within about 0.8 eV, as often high as low. MgO's was about 3 eV too low, and that of an oxide of Al and Ti 1.5 eV too high. So a change in the barrier for electrons between insulators was no better than predicting none.", "caveats": ["By our own rule, a cell is partly crystallised if its cations' strongest Bragg peak is over half a perfect crystal's. Glassy ones have 0.15 to 0.4 of it, and some lie between.", "The hybrid's gaps of these glasses can miss those of real films by about 2 eV either way. Silica's is 9.9 eV against a measured 8.9 (Afanas'ev and Stesmans, 2000), and MgO's barriers on GaN are 2.3 eV for holes and 0.1 for electrons, against a measured 1.2 and 2.8 (Supardan and colleagues, 2019)."], "quench_ps": 14.1, "partly_crystallised": false, "density_g_cm3": 1.49, "optical_permittivity_zz": 1.912, "gap_ev": {"r2scan": 6.724, "hse06": 7.723, "dielectric_dependent_pbe0": 11.186, "dielectric_dependent_pbe0_with_vibrations": 10.412}, "cations": {"B": {"anions_around": 3.0, "median_bond_angstrom": 1.366}}, "largest_force_left_ev_angstrom": 0.056, "structure_from_learned_potential": {"lattice_angstrom": [[12.383, 0.0, 0.0], [0.0, 12.383, 0.0], [0.0, 0.0, 12.383]], "sites_fractional": [["O", 0.2548, 0.4787, 0.9405], ["O", 0.3734, 0.7657, 0.2909], ["O", 0.7843, 0.5193, 0.9156], ["O", 0.7485, 0.7752, 0.7036], ["B", 0.2658, 0.6339, 0.7343], ["O", 0.992, 0.1448, 0.9357], ["O", 0.0637, 0.9726, 0.9832], ["O", 0.187, 0.8392, 0.9275], ["O", 0.6335, 0.0076, 0.4625], ["B", 0.7159, 0.9346, 0.4537], ["B", 0.856, 0.7536, 0.1723], ["B", 0.7084, 0.4699, 0.3056], ["B", 0.9201, 0.7488, 0.9757], ["B", 0.0835, 0.4966, 0.5132], ["B", 0.0395, 0.2956, 0.534], ["B", 0.6306, 0.4885, 0.1354], ["O", 0.5403, 0.475, 0.0752], ["O", 0.1518, 0.118, 0.8358], ["B", 0.892, 0.2951, 0.6726], ["B", 0.8436, 0.6192, 0.3347], ["O", 0.6436, 0.9326, 0.6972], ["O", 0.8413, 0.7016, 0.9147], ["O", 0.3342, 0.3562, 0.6206], ["O", 0.7567, 0.2033, 0.1466], ["B", 0.7253, 0.2601, 0.5758], ["B", 0.3017, 0.3467, 0.5162], ["O", 0.3249, 0.9936, 0.0816], ["O", 0.483, 0.1752, 0.9269], ["O", 0.4857, 0.9456, 0.1752], ["O", 0.7652, 0.9057, 0.3606], ["O", 0.6229, 0.2184, 0.5767], ["B", 0.3275, 0.0933, 0.1297], ["O", 0.0086, 0.5652, 0.5561], ["O", 0.1968, 0.2351, 0.2972], ["B", 0.1536, 0.8725, 0.313], ["B", 0.0836, 0.8701, 0.9483], ["O", 0.7661, 0.3012, 0.4826], ["B", 0.5592, 0.0564, 0.3971], ["O", 0.3744, 0.4399, 0.1722], ["O", 0.0494, 0.9053, 0.2804], ["B", 0.3021, 0.7656, 0.3737], ["B", 0.5407, 0.1277, 0.8461], ["O", 0.2372, 0.1567, 0.1283], ["O", 0.3448, 0.998, 0.5513], ["O", 0.2377, 0.009, 0.7144], ["O", 0.9628, 0.2517, 0.5985], ["B", 0.2172, 0.7349, 0.9066], ["O", 0.1915, 0.6586, 0.9817], ["B", 0.2975, 0.3012, 0.7096], ["O", 0.2114, 0.9683, 0.2911], ["O", 0.0696, 0.2399, 0.4424], ["O", 0.2828, 0.6596, 0.6283], ["B", 0.7758, 0.0304, 0.942], ["O", 0.25, 0.5265, 0.7532], ["B", 0.8155, 0.6091, 0.8602], ["O", 0.5833, 0.191, 0.764], ["O", 0.1914, 0.7812, 0.3545], ["B", 0.0738, 0.1851, 0.8726], ["O", 0.3744, 0.6286, 0.1551], ["O", 0.0989, 0.5106, 0.0476], ["B", 0.4493, 0.4146, 0.0949], ["B", 0.8121, 0.6881, 0.6778], ["O", 0.0806, 0.0995, 0.224], ["O", 0.4645, 0.0899, 0.4408], ["O", 0.9229, 0.648, 0.4052], ["O", 0.8108, 0.8527, 0.1834], ["O", 0.8327, 0.6687, 0.2381], ["B", 0.696, 0.1893, 0.0563], ["B", 0.2519, 0.4998, 0.3945], ["O", 0.008, 0.4659, 0.8854], ["O", 0.4329, 0.3235, 0.0344], ["B", 0.3474, 0.5382, 0.2131], ["B", 0.9305, 0.6307, 0.5141], ["O", 0.265, 0.1968, 0.6974], ["O", 0.818, 0.6051, 0.7499], ["O", 0.0016, 0.7996, 0.9225], ["B", 0.5616, 0.1742, 0.6571], ["B", 0.1735, 0.2426, 0.4046], ["O", 0.7116, 0.1127, 0.978], ["B", 0.4922, 0.0482, 0.2159], ["B", 0.2688, 0.4535, 0.8342], ["B", 0.3726, 0.7343, 0.1844], ["O", 0.9214, 0.7369, 0.0851], ["O", 0.4716, 0.1142, 0.6336], ["O", 0.5542, 0.0184, 0.8429], ["O", 0.0864, 0.3937, 0.5558], ["B", 0.8088, 0.49, 0.0193], ["O", 0.3734, 0.8094, 0.1036], ["O", 0.7857, 0.2663, 0.6675], ["O", 0.2842, 0.5508, 0.3025], ["B", 0.1714, 0.1672, 0.2157], ["B", 0.5105, 0.2539, 0.9993], ["O", 0.0728, 0.2916, 0.845], ["B", 0.7151, 0.8635, 0.6471], ["B", 0.755, 0.2822, 0.3745], ["O", 0.7323, 0.4762, 0.0953], ["O", 0.2542, 0.8478, 0.6242], ["O", 0.2971, 0.3502, 0.8084], ["B", 0.2813, 0.9546, 0.6301], ["O", 0.7484, 0.88, 0.5439], ["B", 0.3946, 0.9162, 0.1183], ["O", 0.6115, 0.2594, 0.0449], ["O", 0.7805, 0.5315, 0.3617], ["O", 0.6261, 0.5119, 0.2439], ["O", 0.2679, 0.7126, 0.8114], ["O", 0.8744, 0.0035, 0.9824], ["O", 0.8602, 0.6838, 0.5795], ["O", 0.7973, 0.0335, 0.2166], ["O", 0.574, 0.0687, 0.2879], ["B", 0.1844, 0.5494, 0.9874], ["B", 0.2906, 0.7562, 0.5761], ["B", 0.7902, 0.9317, 0.2567], ["O", 0.913, 0.4714, 0.0529], ["B", 0.6455, 0.9724, 0.7995], ["O", 0.7845, 0.1829, 0.3358], ["O", 0.319, 0.4311, 0.4469], ["O", 0.2555, 0.2541, 0.4776], ["O", 0.7404, 0.9693, 0.8567], ["O", 0.7152, 0.3599, 0.3088], ["O", 0.3373, 0.7534, 0.4757], ["O", 0.4182, 0.125, 0.1869], ["O", 0.1517, 0.5288, 0.4333], ["B", 0.9772, 0.039, 0.9675], ["B", 0.1064, 0.0006, 0.2588], ["O", 0.9208, 0.3637, 0.7527], ["B", 0.2201, 0.1116, 0.7501], ["B", 0.4278, 0.0692, 0.5434], ["B", 0.9995, 0.3723, 0.8278], ["B", 0.0068, 0.4808, 0.9963], ["B", 0.7783, 0.1397, 0.2339]]}, "structure_after_r2scan": {"lattice_angstrom": [[13.364, -0.178, 0.23], [-0.178, 12.4, -0.433], [0.23, -0.433, 12.196]], "sites_fractional": [["O", 0.1689, 0.4753, 0.9706], ["O", 0.3503, 0.7404, 0.3212], ["O", 0.797, 0.5912, 0.8744], ["O", 0.8143, 0.8059, 0.6928], ["B", 0.2075, 0.6139, 0.7642], ["O", 0.0033, 0.1476, 0.8789], ["O", 0.0714, 0.0021, 0.9677], ["O", 0.1526, 0.8378, 0.9592], ["O", 0.6623, 0.9574, 0.4618], ["B", 0.7641, 0.9464, 0.4515], ["B", 0.8258, 0.7733, 0.1813], ["B", 0.7298, 0.4793, 0.2683], ["B", 0.9248, 0.7644, 0.0086], ["B", 0.0709, 0.5067, 0.4843], ["B", 0.9887, 0.3232, 0.499], ["B", 0.6431, 0.4945, 0.0895], ["O", 0.5445, 0.4803, 0.1189], ["O", 0.1388, 0.103, 0.7551], ["B", 0.845, 0.2905, 0.6302], ["B", 0.847, 0.6323, 0.3219], ["O", 0.7025, 0.9478, 0.6958], ["O", 0.9291, 0.725, 0.9001], ["O", 0.3184, 0.3704, 0.6645], ["O", 0.7786, 0.2375, 0.1437], ["B", 0.6766, 0.25, 0.5569], ["B", 0.2815, 0.3689, 0.5621], ["O", 0.332, 0.9911, 0.1422], ["O", 0.5267, 0.1637, 0.9404], ["O", 0.4791, 0.9036, 0.1898], ["O", 0.8188, 0.9642, 0.3594], ["O", 0.5963, 0.1796, 0.5618], ["B", 0.3739, 0.0887, 0.1809], ["O", 0.0508, 0.6134, 0.5065], ["O", 0.2176, 0.2632, 0.3441], ["B", 0.1687, 0.8828, 0.3389], ["B", 0.0693, 0.895, 0.9899], ["O", 0.6812, 0.3209, 0.4759], ["B", 0.5886, 0.9849, 0.3963], ["O", 0.3809, 0.428, 0.1731], ["O", 0.0962, 0.917, 0.2695], ["B", 0.2761, 0.7456, 0.4], ["B", 0.571, 0.1125, 0.8498], ["O", 0.3179, 0.1769, 0.207], ["O", 0.3725, 0.9155, 0.5545], ["O", 0.2814, 0.0085, 0.6995], ["O", 0.9029, 0.2738, 0.5369], ["B", 0.1626, 0.7289, 0.9397], ["O", 0.1189, 0.6592, 0.0106], ["B", 0.2832, 0.3045, 0.7445], ["O", 0.2247, 0.9795, 0.358], ["O", 0.0568, 0.2627, 0.4375], ["O", 0.2298, 0.6325, 0.6572], ["B", 0.8118, 0.0641, 0.9429], ["O", 0.181, 0.5089, 0.7811], ["B", 0.8723, 0.6548, 0.8358], ["O", 0.5761, 0.163, 0.7534], ["O", 0.184, 0.7867, 0.3768], ["B", 0.064, 0.1691, 0.7901], ["O", 0.3515, 0.6141, 0.1657], ["O", 0.9988, 0.5208, 0.0148], ["B", 0.4665, 0.4083, 0.1109], ["B", 0.8729, 0.7215, 0.6532], ["O", 0.1507, 0.1084, 0.243], ["O", 0.4924, 0.9881, 0.4371], ["O", 0.9396, 0.6407, 0.367], ["O", 0.8009, 0.8792, 0.1795], ["O", 0.8101, 0.7165, 0.2718], ["B", 0.7254, 0.2211, 0.0507], ["B", 0.2582, 0.4797, 0.4123], ["O", 0.9914, 0.3876, 0.8698], ["O", 0.4679, 0.314, 0.0457], ["B", 0.344, 0.521, 0.2213], ["B", 0.9631, 0.6543, 0.4747], ["O", 0.2965, 0.196, 0.728], ["O", 0.8954, 0.6475, 0.7245], ["O", 0.9861, 0.8494, 0.038], ["B", 0.5568, 0.126, 0.6484], ["B", 0.1582, 0.2769, 0.4381], ["O", 0.7488, 0.1486, 0.9654], ["B", 0.5197, 0.0018, 0.2254], ["B", 0.1974, 0.4441, 0.8651], ["B", 0.3459, 0.7175, 0.2097], ["O", 0.8608, 0.7214, 0.0847], ["O", 0.4908, 0.0409, 0.6314], ["O", 0.6105, 0.0129, 0.8557], ["O", 0.9988, 0.4331, 0.5171], ["B", 0.7723, 0.5145, 0.9457], ["O", 0.3359, 0.7992, 0.1411], ["O", 0.7481, 0.2532, 0.6338], ["O", 0.2928, 0.523, 0.3194], ["B", 0.2282, 0.1836, 0.2633], ["B", 0.5464, 0.2527, 0.0081], ["O", 0.0381, 0.2547, 0.7331], ["B", 0.7769, 0.8894, 0.6412], ["B", 0.7098, 0.3065, 0.3685], ["O", 0.6748, 0.5061, 0.9833], ["O", 0.2463, 0.8239, 0.654], ["O", 0.2411, 0.3463, 0.8421], ["B", 0.2996, 0.9173, 0.6366], ["O", 0.8122, 0.9137, 0.5397], ["B", 0.3819, 0.8979, 0.1558], ["O", 0.6402, 0.2797, 0.0461], ["O", 0.7947, 0.5375, 0.3356], ["O", 0.7112, 0.5165, 0.1695], ["O", 0.2136, 0.6951, 0.845], ["O", 0.8994, 0.0505, 0.9931], ["O", 0.9, 0.7118, 0.5448], ["O", 0.7987, 0.0654, 0.2026], ["O", 0.6038, 0.0038, 0.2876], ["B", 0.0976, 0.5508, 0.9976], ["B", 0.254, 0.7226, 0.6032], ["B", 0.8034, 0.9695, 0.25], ["O", 0.8415, 0.4415, 0.9711], ["B", 0.6989, 0.9824, 0.8041], ["O", 0.7538, 0.2101, 0.3335], ["O", 0.3176, 0.4401, 0.4879], ["O", 0.204, 0.2971, 0.5366], ["O", 0.7866, 0.9896, 0.8596], ["O", 0.6909, 0.3834, 0.2984], ["O", 0.2881, 0.703, 0.4971], ["O", 0.4744, 0.0956, 0.2047], ["O", 0.1558, 0.4735, 0.4302], ["B", 0.9929, 0.0644, 0.9478], ["B", 0.1542, 0.012, 0.2838], ["O", 0.8805, 0.3388, 0.7264], ["B", 0.2383, 0.104, 0.7279], ["B", 0.4536, 0.9836, 0.542], ["B", 0.9678, 0.3267, 0.7764], ["B", 0.9429, 0.4486, 0.9515], ["B", 0.7781, 0.1707, 0.2285]]}, "run_times": ["r²SCAN and HSE06 on the channel's crystal in our DFT code (8 atoms): 8 s on 16 vCPUs (Intel Xeon).", "melt, quench and vibrations of the glass with PET-MAD, 6 runs (130 atoms): 1,594 to 1,760 s each on 4 vCPUs (Intel Xeon).", "r²SCAN relaxation of the glass in our DFT code, 6 runs (130 atoms): 505 to 1,236 s each on 16 vCPUs (AMD EPYC, Intel Xeon).", "levels of the glass in our DFT code, once with HSE06 and twice with dielectric-dependent PBE0, 6 runs (130 atoms): 222 to 370 s each on 16 vCPUs (AMD EPYC, Intel Xeon).", "melt and quench of the insulator on the channel with PET-MAD, 10 runs (305 atoms): 872 to 2,175 s each on 16 vCPUs (AMD EPYC, Intel Xeon).", "r²SCAN relaxation of the stack in our DFT code, 10 runs (401 atoms): 221 to 956 s each on 16 vCPUs (AMD EPYC, Intel Xeon)."]}